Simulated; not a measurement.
{"formula": "Fr2SCl6", "space_group": "Fm-3m", "property": "refractive index and optical absorption", "method": {"name": "r²SCAN+rVV10 by independent particles, moved to HSE06's gap, without excitons, local fields, phonons or spin–orbit coupling", "program": "dft", "known_error": "In our tests on 54 crystals with direct gaps over 1.2 eV, it missed the refractive index measured below the gap by 3% on average, while Abbe numbers were about a quarter too high, and absorption near the edge was often only half the measured."}, "notes": ["The onsets share the error of HSE06's gap. In our tests on 150 semiconductors to which it gave 1 to 4 eV, HSE06 missed the measured gap by 0.3 eV on average, and was up to about 1 eV too narrow in ionic ones.", "The remaining notes are on the crystal's structure and ground state.", "Nearly all the compounds of Fr from which the hull is built are copies of like elements' compounds, so a missing competing phase is likelier than usual.", "The gap of a halide in r²SCAN+rVV10 is typically 25 to 35% too narrow, by our tests."], "structure": {"cell": {"a": 10.296}, "sites": [["Fr", "8c", 0.25, 0.25, 0.25], ["S", "4a", 0, 0, 0], ["Cl", "24e", 0.2273, 0, 0]], "relaxed_in": "r²SCAN+rVV10", "starting_structure": "a guess, made by putting other elements into another crystal's structure, with its cell estimated from like compounds, by learned potentials and a fit to DFT's volumes"}, "values": {"refractive_index_at_long_wavelengths": 2.1, "electronic_permittivity": 4.4, "refractive_index_at_589_nm": 2.25, "abbe_number": 8.3, "onset_of_direct_absorption_at_1_per_μm_eV": 3.21, "onset_above_band_gap_eV": 0.18, "onset_of_direct_absorption_at_10_per_μm_eV": 3.26, "direct_absorption_at_589_nm_per_μm": 0, "efficiency_of_an_ideal_solar_cell_0.5_μm_thick_by_direct_absorption_percent": 2.6}, "ground_state": {"method": "r²SCAN+rVV10", "program": "dft", "energy_above_hull_meV_per_atom": 0, "magnetic_order": "none"}, "notes_on_the_results": {"notes": ["Every transition is moved up by 0.58 eV, which makes the least direct gap 3.21 eV, as in HSE06. The band gap in HSE06 is 3.03 eV, and without phonons nothing is absorbed between the two.", "The transition across r²SCAN+rVV10's least direct gap, at L, is allowed: its Kane energy 2|p|²/m is 1.41 eV, as a mean over polarisations.", "Up to 10 eV, the mean ε₂, smoothed by 0.1 eV, has peaks of 7.9 at 3.8 eV, 9.0 at 5.2 eV and 4.1 at 9.7 eV.", "Sunlight (AM1.5G) offers 1.7 mA/cm² above the band gap of 3.03 eV, of which a film 500 nm thick on a mirror, with no reflection at its front, absorbs 1.0 by direct transitions. With only the radiative loss of a perfect absorber with that gap, a film's efficiency would be 2.6%."]}, "run_times": {"this_property": ["HSE06 single point (9 atoms, 4×4×4 k-mesh): 14 s on 16 vCPUs (Intel Xeon).", "r²SCAN+rVV10 single point with independent-particle optics, 2 runs (9 atoms, 4×4×4 k-mesh): 26 s (1 k-point for the optics, 21 empty bands) and 2.9 min (49 empty bands, k·p interpolation between the k-points) on 4 vCPUs (Intel Xeon).", "Together these used 17 vCPU-minutes."]}}